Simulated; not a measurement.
{"formula": "Y2Cr2Ge2C", "space_group": "C2/m", "property": "orbital make-up of the electronic states", "method": {"name": "r²SCAN, with Löwdin's projections of the states", "program": "our DFT code", "known_error": "In our tests on 61 crystals, our DFT code and VASP agreed within 0.05 eV on a centre and 1 point on a share nine times in ten, but another choice of orbitals often changes a share by 10 to 60% of itself, and typically moves a centre by 0.1 eV, or by 0.3 for an early metal's d and 0.7 for a metal's p."}, "notes": ["Our DFT code projects the states on free atoms' orbitals, made orthogonal by Löwdin's method, and our own script averages over energy, so counts and shares are approximate.", "A shell's centre is the mean energy of the middle 80% of its filled states, over all its element's atoms, and its marks are the means around their 10% and 90% points. Its count includes its share of the bonds, so a formally empty shell has one too.", "Energies are from the Fermi level, and states are counted down to −17 eV. A shell may have gaps between its marks, so its centre is a mean and needn't be a level. Weight in a distant band can pull a mark far out, and the centre too.", "Densities of states are of both spins, and are converged to about 5%, except beside narrow peaks and in dips. Those at the Fermi level are averaged over about 0.1 eV, so beside a steep edge they take in its tail.", "The rest of the states lies in shells that aren't named, such as most elements' outer s, or in no orbital, as between the atoms. Most metals' empty p shells aren't projected on, so their neighbours' counts and shares take in part of that weight.", "The d shell of Y is wide enough to take in part of the neighbours' states, so its weight in the filled states and at the Fermi level can be too high.", "The remaining notes are on the crystal's structure and ground state.", "r²SCAN can give a metal moments that are too large, or that the real one lacks, and can choose the wrong order."], "structure": {"cell": {"a": 10.798, "b": 3.941, "c": 7.026, "beta": 125.62}, "sites": [["Y", "4i", 0.4347, 0, 0.7101], ["Cr", "4i", 0.2009, 0, 0.0771], ["Ge", "4i", 0.1446, 0, 0.6732], ["C", "2a", 0, 0, 0]], "relaxed_in": "r²SCAN", "starting_structure": "a calculated one from the Alexandria database"}, "values": {"filled_shells": {"Y 4d": {"electrons_per_atom": 2.0, "centre_eV": null, "lower_mark_eV": null, "upper_mark_eV": -0.6}, "Cr 3d": {"electrons_per_atom": 5.0, "centre_eV": -2.36, "lower_mark_eV": -4.6, "upper_mark_eV": -0.8}, "Ge 4s": {"electrons_per_atom": 1.3, "centre_eV": -9.16, "lower_mark_eV": -10.4, "upper_mark_eV": -5.9}, "Ge 4p": {"electrons_per_atom": 3.1, "centre_eV": -3.02, "lower_mark_eV": -5.4, "upper_mark_eV": -1.2}, "C 2p": {"electrons_per_atom": 3.3, "centre_eV": -3.38, "lower_mark_eV": -4.6, "upper_mark_eV": -1.9}}, "states_at_the_fermi_level_per_eV_per_atom": 0.3, "mean_states_per_eV_per_atom_in_ranges_from_the_fermi_level": {"−1.5 to 0 eV": 0.51, "−0.3 to 0 eV": 0.24, "0 to 0.3 eV": 0.41, "0 to 1.5 eV": 0.58}, "shares_at_the_fermi_level_percent": {"Cr 3d": 44, "Y 4d": 35, "Ge 4p": 12, "C 2p": 2, "Ge 4s": 1, "the rest": 5}, "states_at_the_fermi_level_per_eV_per_atom_of_its_element": {"Y 4d": 0.37, "Cr 3d": 0.46, "Ge 4s": 0.013, "Ge 4p": 0.12, "C 2p": 0.046}}, "ground_state": {"method": "r²SCAN", "program": "our DFT code", "energy_above_hull_meV_per_atom": 0, "magnetic_order": "antiferromagnetic"}, "notes_on_the_results": {"notes": ["Part of Y 4d lies far down, among the s bands, which pull its lower mark down to −8.7 eV, and can pull its centre too, which comes out at −2.90 eV, so neither is given as a value.", "Within 1.5 eV of the Fermi level the density of states, per eV and atom and averaged over about 0.1 eV, is highest (0.91) at −1.45 eV. Within 1.5 eV of the Fermi level it is lowest (0.21) at −0.25 eV."]}, "run_times": {"this_property": ["Our DFT code, r²SCAN single point with density of states (14 atoms, 400 k-points, 2,268-point k-mesh for the density of states, spin-polarised): 1.9 min on 16 vCPUs (AMD EPYC)."]}}